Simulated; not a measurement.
{"formula": "Na2Pd3O7", "space_group": "P-1", "property": "band gap", "method": {"name": "HSE06, without phonons or spin–orbit coupling, but for the values that name the coupling", "program": "dft", "known_error": "We have no test on such crystals, and in our tests on nine compounds of Pd, Pt or Ir without moments, none an oxide, fluoride or chloride, HSE06 missed the measured gap by 0.3 eV on average, either way."}, "notes": ["If this gap lies between the filled and the empty d levels of Pd, excitations within that shell can absorb light far below it.", "HSE06's band edges were sought on its k-mesh, at points where the ground state's bands lie at or near their edges, and where its own levels pointed to a narrower gap. So a place that symmetry doesn't fix is usually taken from those bands, and is only rough.", "Coordinates of k are in the reciprocal axes of the conventional cell."], "values": {"band_gap_eV": 2.74, "gap_type": "indirect", "valence_top_at": "near k = (0.26, 0.2, −0.67)", "conduction_bottom_at": "near k = (0.19, −0.12, 0.32)", "least_direct_gap_eV": 2.79, "least_direct_gap_at": "near k = (0.19, −0.52, 0.4)", "band_gap_with_spin_orbit_eV": 2.74}, "structure": {"cell": {"a": 6.939, "b": 6.736, "c": 8.001, "alpha": 102.6, "beta": 111.61, "gamma": 107.96}, "sites": [["Na", "2i", 0.1607, 0.1643, 0.4401], ["Na", "2i", 0.2154, 0.3174, 0.028], ["Pd", "2i", 0.1435, 0.6411, 0.4243], ["Pd", "2i", 0.2822, 0.7851, 0.8565], ["Pd", "2i", 0.4276, 0.9268, 0.2829], ["O", "2i", 0.0491, 0.3476, 0.2253], ["O", "2i", 0.1115, 0.8073, 0.2482], ["O", "2i", 0.1872, 0.503, 0.6345], ["O", "2i", 0.2321, 0.9241, 0.6468], ["O", "2i", 0.368, 0.674, 0.0667], ["O", "2i", 0.3782, 0.0641, 0.0796], ["O", "2i", 0.4744, 0.7891, 0.4852]], "relaxed_in": "r²SCAN", "starting_structure": "a guess, made by putting other elements into another crystal's structure, and relaxing or resizing it with learned potentials"}, "ground_state": {"method": "r²SCAN", "program": "dft", "energy_above_hull_meV_per_atom": 0, "band_gap_eV": 1.32, "magnetic_order": "none"}, "notes_on_the_results": {"notes": ["Spin–orbit coupling doesn't change the gap in r²SCAN on this structure, and so is taken not to change HSE06's."]}, "run_times": {"this_property": ["HSE06 single point with band energies (24 atoms, 48 k-points, bands at 11 k-points): 89 s on 16 vCPUs (Intel Xeon).", "r²SCAN+SOC single point with band energies (24 atoms, 36 k-points, with a search for the band edges over many further k-points): 51 s on 16 vCPUs (Intel Xeon).", "Together these used 37 vCPU-minutes.", "Of these, the runs added for a study of the band edges with spin–orbit coupling (methods run: r²SCAN+SOC) used 14 vCPU-minutes.", "A calculation may also rest on runs that weren't added for it."]}}